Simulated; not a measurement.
{"formula": "PdSe2", "space_group": "Pbca", "property": "relaxed structure and ground state", "method": {"name": "OFR2", "program": "VASP 6.6.1", "in_general": "The crystal is relaxed with density functional theory in VASP, a plane-wave PAW code, using OFR2, a meta-GGA functional that takes the density's Laplacian in place of the orbitals' kinetic energy, with spin. DFT starts from a learned potential's guess (PET-MAD or PET-OMat) where that lies near the starting structure, and from the starting structure too where the guess goes far. A few collinear magnetic orders are tried wherever a moment survives, and the relaxation keeps the starting symmetry unless such an order lowers it. All this is at 0 K, for perfectly ordered crystals, without zero-point energy, spin–orbit coupling, a Hubbard U or long-range dispersion forces. VASP gives the energies, forces and stresses, and our own optimiser moves the atoms and the cell, with the stress corrected for the finite cutoff. In our tests 14 of 17 magnets with up to four atoms gave a result, for 4 to 38 core-hours each, and most larger ones hadn't after three hours on 16 CPUs. Its stress missed its energy's slope by enough to move the volumes of elemental H, Mn and Fe by 4 to 5%, and its forces on Zr were noisy by up to 0.08 eV/Å. Two elements that it doesn't take here converged in it to energies that seem too low by over 0.1 eV per atom, and a compound could do the same.", "caveats": ["In our tests this functional took one or more elements, which it isn't run on, to energies that seem too low by over 0.1 eV per atom. A compound could do the same."]}, "structure": {"cell": {"a": 5.754, "b": 5.882, "c": 7.725}, "sites": [["Pd", "4a", 0, 0, 0], ["Se", "8c", 0.112, 0.1192, 0.4059]], "relaxed_in": "OFR2", "starting_structure": "a measured one from the Crystallography Open Database", "before_relaxation": {"space_group": "Pbca", "cell": {"a": 5.72, "b": 5.8, "c": 7.67}, "sites": [["Pd", "4a", 0, 0, 0], ["Se", "8c", 0.11, 0.12, 0.41]]}}, "values": {"volume_Å3_per_atom": 21.79, "density_g_per_cm3": 6.72, "formation_energy_eV_per_atom": -0.308, "band_gap_eV": 0.0, "magnetic_order": "none"}, "measured": ["Measured at an unlisted temperature: a = 5.720 Å, b = 5.800 Å and c = 7.670 Å (Naturwissenschaften 44, 229, 1957; COD 1539273). The relaxed volume is 2.8% larger. In the measured cell, the relaxed fractional coordinates put every atom within 0.04 Å of its measured place."], "notes_on_the_results": {"notes": ["Relaxed PdSe₂: space group Pbca, 12 atoms in the primitive cell, 21.79 Å³ per atom, 6.72 g/cm³", "Neighbours: Pd has 6 Se (2 at 2.44, 2 at 2.45 and 2 at 3.28 Å) [PdSe₄ square, angles 86 to 94°; 4 more Se at 3.66 to 3.77 Å]. Se has 1 Se at 2.40 Å and 3 Pd (1 at 2.44, 1 at 2.45 and 1 at 3.28 Å).", "The strongest bonds, judged by their lengths, form layers, and the shortest contact between those is Pd–Se at 3.28 Å.", "Formation energy: −0.308 eV per atom, from fcc Pd (space group Fm-3m, ferromagnetic in OFR2, unlike the real metal) and trigonal Se (space group P3_121).", "Magnetism: no moments. No lower state came from starting with parallel spins.", "Band gap (OFR2): none, as the valence and conduction bands overlap, by at least 0.03 eV. The density of states at the Fermi level, averaged over about 0.1 eV, is 0.05 per eV per atom."]}, "run_times": {"this_calculation": ["VASP, OFR2 single point, 2 runs (12 atoms, light settings): 3.3 min (96 k-points) and 4.0 min (24 k-points, spin-polarised) on 4 vCPUs (AMD EPYC).", "VASP, OFR2 single point, 2 runs (12 atoms): 2.4 min (128 k-points) and 2.9 min (96 k-points, spin-polarised, light settings) on 16 vCPUs (AMD EPYC).", "The learned potential PET-OMat, finite-difference Hessian to precondition DFT's relaxation, 2 runs (12 atoms): 11 s each on 4 vCPUs (AMD EPYC).", "VASP, OFR2 relaxation, 2 runs (12 atoms): 3.5 min (36 k-points, 4 steps) and 6.3 min (200 k-points, 3 steps) on 16 vCPUs (AMD EPYC).", "VASP, OFR2 single point with band energies (12 atoms, 200 k-points, bands at 419 k-points): 15 min on 16 vCPUs (AMD EPYC).", "Together these used 8.7 vCPU-hours."]}}